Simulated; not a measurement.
{"formula": "Ca2Ir2Si", "space_group": "C2/c", "property": "surface energy and work function", "of": {"face": "(0 0 1)", "termination": "half a plane of Si, with Ca at 0.80 Å beneath it as cut"}, "method": {"name": "r²SCAN on a slab", "program": "dft", "known_error": "In our r²SCAN tests, work functions were 0.2 eV too low on average and up to 0.7 (37 faces of 16 crystals), and five elements' mean surface energies within 21% of measurement; compounds' are untested."}, "notes": ["The surface stress is rough: in our test on one face of a metal, it went from 0.8 to 1.9 N/m with the mesh and the thickness.", "The cut leaves half of one plane on each side, and a face that ends in a whole plane can have very different values.", "The slab is bare and stoichiometric. A learned potential (PET-OMat) chose its cut and starting positions, from which r²SCAN relaxed it. A reconstruction may have been missed, and no other thickness was tried.", "The values leave out spin–orbit coupling."], "values": {"surface_energy_J_per_m2": 1.4, "work_function_eV": 2.97, "tensile_surface_stress_averaged_over_directions_N_per_m": 1.9, "outer_atoms_move_out_from_slab_middle_A": {"Si": -0.26}}, "structure": {"cell": {"a": 9.675, "b": 5.821, "c": 7.288, "beta": 100.45}, "sites": [["Ca", "8f", 0.1459, 0.1313, 0.1388], ["Ir", "8f", 0.1324, 0.3571, 0.51], ["Si", "4e", 0, 0.5647, 0.25]], "relaxed_in": "r²SCAN", "starting_structure": "a measured one from the Crystallography Open Database", "slab": {"atoms": 40, "thickness_A": 14.3, "surface_cell": {"a": 5.82, "b": 9.68, "gamma": 90.0}}}, "ground_state": {"method": "r²SCAN", "program": "dft", "energy_above_hull_meV_per_atom": 0, "magnetic_order": "none"}, "notes_on_the_results": {"notes": ["The cut breaks 14.2 Ca–Ir (3.03 Å), 10.7 Ca–Si (3.07 to 3.42 Å), 7.1 Ir–Si (2.39 to 2.41 Å) and 3.6 Ca–Ca (3.50 Å) bonds per nm², besides 3.6 Ca–Si (3.73 Å) contacts, for the two new faces together.", "Another cut of this face gives 1.45 J/m², as the mean of its two sides."]}, "run_times": {"this_property": ["The learned potential PET-OMat, first guess at the structure, which DFT may not use (10 atoms): 9 s on 4 vCPUs (Intel Xeon).", "The learned potential PET-OMat, screening and relaxations of candidate slabs, 3 runs (at most 112 atoms): from 35 s (1 face) to 2.9 min (15 faces) on 16 vCPUs (Intel Xeon), summing to 4.1 min.", "r²SCAN relaxation in a fixed cell, 4 runs (cell with vacuum): from 51 s (20 atoms, 49 k-points, 5 steps) to 1.7 min (40 atoms, 28 k-points, 6 steps) on 16 vCPUs (AMD EPYC), summing to 4.5 min.", "r²SCAN single point, 8 runs: from 23 s (10 atoms, 10×10×10 k-mesh) to 96 s (40 atoms, 60 k-points, cell with vacuum) on 16 vCPUs (AMD EPYC), summing to 7.3 min.", "Together these used 4.2 vCPU-hours.", "These runs were for 4 cuts of its faces together."]}}